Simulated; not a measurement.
{"formula": "AlAsS3", "space_group": "C2/m", "property": "Seebeck coefficient against doping and temperature", "of": {"carriers": "electrons"}, "method": {"name": "Boltzmann equation at a constant relaxation time, on r²SCAN's bands with spin–orbit coupling and without rVV10", "program": "The DFT code and BoltzTraP2 26.3.1", "known_error": "In our only tests with gaps over 1 eV in r²SCAN, on three oxides and TiCoSb, whose gaps reach 2.2 eV, it fell short of all 14 measured coefficients, typically by a third. Our checks add no k-points between the lines that a note describes, so a value can occasionally be off by several times what they show, above all where many bands cross near an edge, as in a supercell."}, "notes": ["Each mass is that of one parabolic band with as many electrons and the same conductivity or Seebeck coefficient.", "While one sign of carrier conducts, the coefficient depends on how the relaxation time changes with energy, and not on its length. The second set of values has scattering in proportion to the density of states, which in doped crystals missed measurements by more, nearly always falling short, and sometimes had the wrong sign.", "The highest power factor is sought among the dopings of 10¹⁷ to 10²¹ per cm³ that give the coefficient the carriers' own sign, and leave the Fermi level within 0.5 eV of the gap.", "Doping only moves the Fermi level in the static crystal's bands, which is crude at 10²¹ per cm³. Phonon drag and polarons are left out, and whether the crystal can be so doped or so heated isn't calculated.", "The remaining notes are on the crystal's structure and ground state.", "The gap in r²SCAN+rVV10 is typically 20 to 30% too narrow, by our tests."], "caution": "Some of these results are doubtful; see the notes after them.", "structure": {"cell": {"a": 13.34, "b": 3.404, "c": 11.91, "beta": 126.68}, "sites": [["Al", "4i", 0.2398, 0, 0.3827], ["As", "4i", 0.2907, 0, 0.8881], ["S", "4i", 0.1245, 0, 0.4722], ["S", "4i", 0.3471, 0, 0.2534], ["S", "4i", 0.397, 0, 0.7976]], "relaxed_in": "r²SCAN+rVV10", "starting_structure": "a calculated one from the Alexandria database"}, "values": {"net_doping_per_cm3": [1e+18, 1e+19, 1e+20, 1e+21], "seebeck_coefficient_microvolt_per_K": {"300 K": [-551, -354, -171, -36], "600 K": [-634, -436, -241, -73], "900 K": [-676, -480, -283, -103]}, "seebeck_coefficient_with_scattering_by_density_of_states_microvolt_per_K": {"300 K": [-497, -302, -133, -16], "600 K": [-597, -400, -211, -42], "900 K": [-642, -445, -249, -64]}, "seebeck_coefficient_by_axis_microvolt_per_K": {"best conducting": {"300 K": [-554, -357, -174, -37], "600 K": [-636, -438, -243, -73], "900 K": [-678, -481, -284, -102]}, "second": {"300 K": [-537, -341, -159, -21], "600 K": [-619, -421, -226, -63], "900 K": [-662, -469, -274, -110]}, "third": {"300 K": [-495, -297, -108, -16], "600 K": [-564, -366, -171, -96], "900 K": [-614, -431, -240, -156]}}, "conductivity_over_relaxation_time_1e18_per_ohm_m_s": {"300 K": [0.066, 0.65, 6.4, 57], "600 K": [0.062, 0.62, 6.1, 56], "900 K": [0.059, 0.59, 5.9, 53]}, "conductivity_over_relaxation_time_by_axis_1e18_per_ohm_m_s": {"best conducting": {"300 K": [0.18, 1.8, 18, 160], "600 K": [0.17, 1.7, 17, 160], "900 K": [0.17, 1.7, 17, 150]}, "second": {"300 K": [0.011, 0.11, 1.0, 7.5], "600 K": [0.0094, 0.093, 0.9, 6.8], "900 K": [0.0084, 0.083, 0.81, 6.7]}, "third": {"300 K": [0.0066, 0.064, 0.48, 0.94], "600 K": [0.0037, 0.036, 0.31, 1.2], "900 K": [0.0026, 0.026, 0.23, 1.5]}}, "undoped_seebeck_coefficient_microvolt_per_K": {"900 K": -504}, "undoped_seebeck_coefficient_with_scattering_by_density_of_states_microvolt_per_K": {"900 K": -729}, "undoped_seebeck_coefficient_by_axis_microvolt_per_K": {"best conducting": {"900 K": -583}, "second": {"900 K": 240}, "third": {"900 K": -87}}, "undoped_conductivity_over_relaxation_time_1e18_per_ohm_m_s": {"900 K": 0.0041}, "undoped_conductivity_over_relaxation_time_by_axis_1e18_per_ohm_m_s": {"best conducting": {"900 K": 0.011}, "second": {"900 K": 0.00096}, "third": {"900 K": 0.00037}}, "undoped_carriers_of_each_sign_per_cm3": {"900 K": 5.4e+16}, "fermi_level_above_the_conduction_band_bottom_eV": {"300 K": [-0.1, -0.04, 0.04, 0.24], "600 K": [-0.25, -0.13, 0.0, 0.23], "900 K": [-0.43, -0.25, -0.06, 0.21]}, "conductivity_mass_in_electron_masses": {"300 K": [0.43, 0.43, 0.44, 0.49], "600 K": [0.45, 0.45, 0.46, 0.51], "900 K": [0.48, 0.48, 0.48, 0.53]}, "seebeck_mass_in_electron_masses": {"300 K": [1.6, 1.6, 1.6, 1.2], "600 K": [1.5, 1.5, 1.5, 1.2], "900 K": [1.4, 1.4, 1.4, 1.2]}, "highest_power_factor_over_relaxation_time_1e10_W_per_m_K2_s": {"300 K": 19, "600 K": 42, "900 K": 65}, "doping_at_that_power_factor_per_cm3": {"300 K": 1e+20, "600 K": 3e+20, "900 K": 4e+20}, "seebeck_coefficient_at_that_power_factor_microvolt_per_K": {"300 K": -144, "600 K": -161, "900 K": -164}, "gap_of_these_bands_eV": 1.41}, "ground_state": {"method": "r²SCAN+rVV10", "program": "dft", "energy_above_hull_meV_per_atom": 50, "magnetic_order": "none"}, "notes_on_the_results": {"notes": ["The bands have a gap of 1.41 eV, against a gap of 1.43 eV without spin–orbit coupling.", "Within 0.3 eV of their bottom, the conduction bands have minima at a point near k = (0.22, 0, 0.03) (2 valleys). Here k is in the reciprocal axes of the conventional cell. Valleys with a barrier of under 15 meV between them count as one. Where two bands cross, the interpolation can make the crossing look like a valley.", "The sums count the calculated bands' states within 1.2 eV of the band edges, with BoltzTraP2's limit on the Fermi function's argument (fd._FD_XMAX) set to 60. For the second set, our script finds the mean squared velocity at each energy in bins of 0.005 meV, on up to eight randomly shifted k-meshes.", "BoltzTraP2 interpolated the bands from 1,383 k-points that symmetry leaves distinct, and misses further points near the edges by about 1 meV. The crystal's lattice planes lie up to 9.6 Å apart, so each k-point near a band edge was put on a line of 12 across the zone, at right angles to those planes. As a check, the sums were repeated with lines of half as many, and with a Fourier series that is smoother from one line to the next, each time with other random shifts. That changes the given tables of Seebeck coefficients and conductivities by 3% or less, with a coefficient's size taken as at least 86 μV/K and at most 500.", "The undoped values hang on the gap, and the coefficient above all on the assumption that electrons and holes have the same relaxation time. At 900 K they hold only for a perfect crystal, since a real one's defects can outnumber so few carriers. At 300 and 600 K so few carriers cross the gap that they aren't given.", "The values without an axis are for grains of all orientations side by side. In so low a symmetry the axes are the conductivity's principal ones, which are found anew at each doping and temperature. It can conduct under 5% as well along the second and along the third as it does at best, so the coefficient there is of little use, and a few carriers of the other sign can set it.", "The remaining notes are on the crystal's structure and ground state.", "The crystal's relaxation moved far from the starting structure."]}, "run_times": {"this_property": ["r²SCAN single point, 2 runs (10 atoms): 9 s (48 k-points) and 18 s (225 k-points) on 4 vCPUs (AMD EPYC).", "r²SCAN single point with band energies, 4 runs (10 atoms, 48 k-points): from 9 s (bands at 15 k-points) to 18 s (bands at 90 k-points) on 4 vCPUs (AMD EPYC), summing to 48 s.", "r²SCAN+SOC single point with band energies (10 atoms, 48 k-points, bands at 64 k-points): 14 s on 16 vCPUs (AMD EPYC).", "r²SCAN+SOC single point with band energies (10 atoms, 48 k-points, bands at 144 k-points): 2.1 min on 4 vCPUs (AMD EPYC).", "r²SCAN+SOC single point with band energies, 2 runs (10 atoms, 48 k-points): 3 s (bands at 254 k-points) and 3 s (bands at 209 k-points) on one H100 GPU.", "r²SCAN+SOC single point with band energies, 3 runs (10 atoms, 48 k-points): from 34 s to 77 s (both of those: bands at 249 k-points) on 16 vCPUs (Intel Xeon), summing to 2.7 min.", "BoltzTraP2, band interpolation and Boltzmann transport, 3 runs (10 atoms, 10 bands): from 48 s to 1.7 min (both of those: 1,383 irreducible k-points) on 4 vCPUs (AMD EPYC), summing to 3.9 min.", "BoltzTraP2, band interpolation and search for valleys (10 atoms, 10 bands, 643 irreducible k-points): 38 s on 4 vCPUs (Intel Xeon).", "Together these used 78 vCPU-minutes and 7 s of an H100."]}}